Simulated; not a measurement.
{"formula": "YCrIrO6", "space_group": "P-31c", "property": "refractive index and optical absorption", "method": {"name": "r²SCAN+U by independent particles, moved to HSE06's gap, without excitons, local fields, phonons or spin–orbit coupling", "program": "dft", "known_error": "We have no test on magnets, and in our tests on 54 other crystals with direct gaps over 1.2 eV, it missed the refractive index measured below the gap by 3% on average."}, "notes": ["Spin–orbit coupling, which is left out, may change the gap and this spectrum.", "The onsets share the error of HSE06's gap. In our tests on 44 magnetic insulators of 3d metals, HSE06 missed the measured gap, mostly an edge of absorption, by 0.7 eV on average, and was usually too wide.", "Coordinates of k are in the reciprocal axes of the conventional cell.", "The remaining notes are on the crystal's structure and ground state.", "The magnetic orders were compared without spin–orbit coupling, which is strong on Ir, and can change which is lowest.", "r²SCAN+U can choose the wrong magnetic order, or give one to a crystal that really has none."], "caution": "Some of these results are doubtful; see the notes after them.", "values": {"refractive_index_at_long_wavelengths": 2.79, "electronic_permittivity": 7.79, "refractive_index_at_589_nm": 0.53, "refractive_index_at_589_nm_by_polarisation": {"across c": 0.37, "along c": 1.12}, "birefringence_at_long_wavelengths": 0.326, "birefringence_at_589_nm": 0.745, "abbe_number": null, "onset_of_direct_absorption_at_1_per_μm_eV": 1.59, "onset_above_band_gap_eV": 0.24, "onset_of_direct_absorption_at_10_per_μm_eV": 1.65, "direct_absorption_at_589_nm_per_μm": 35, "efficiency_of_an_ideal_solar_cell_0.5_μm_thick_by_direct_absorption_percent": 24.9}, "structure": {"cell": {"a": 5.083, "c": 9.688}, "sites": [["Y", "2b", 0, 0, 0], ["Cr", "2c", "1/3", "2/3", 0.25], ["Ir", "2d", "2/3", "1/3", 0.25], ["O", "12i", 0.0027, 0.3631, 0.6405]], "relaxed_in": "r²SCAN+U (U = 1 eV on Cr)", "starting_structure": "a calculated one from the Open Quantum Materials Database"}, "ground_state": {"method": "r²SCAN+U", "program": "dft", "energy_above_hull_meV_per_atom": 46, "magnetic_order": "antiferromagnetic"}, "notes_on_the_results": {"notes": ["Every transition is moved up by 0.84 eV, which makes the least direct gap 1.59 eV, as in HSE06. The band gap in HSE06 is 1.35 eV, and without phonons nothing is absorbed between the two.", "The transition across r²SCAN+U's least direct gap, at a point near k = (0.61, −0.21, 0.05), is weak: its Kane energy 2|p|²/m is 0.01 eV, as a mean over polarisations (0.02 across c and 0.01 along c). No transition at that point up to 3.0 eV higher has a mean Kane energy of 1 eV. But absorption is strong just above that gap, so the transition across the least direct gap doesn't describe the edge.", "Up to 9 eV, the mean ε₂, smoothed, has peaks of 19 at 1.9 eV, 4.0 at 3.6 eV, 2.4 at 5.2 eV and 6.4 at 7.5 eV.", "Light of 589 nm lies above the direct gap, so the index there is the real part of a complex one, which we haven't tested and which can change fast with the wavelength. The mean index doesn't rise from 656 nm to 486, where it is 5.15 and 1.58, so it has no Abbe number.", "Sunlight (AM1.5G) offers 34.6 mA/cm² above the band gap of 1.35 eV, of which a film 500 nm thick on a mirror, with no reflection at its front, absorbs 25.8 by direct transitions. With only the radiative loss of a perfect absorber with that gap, a film's efficiency would be 24.9%. That is as uncertain as the absorption near the edge.", "The shift exceeds the gap that it corrects, so the strength of the absorption near the edge is uncertain. Where that absorption is strong, the index is uncertain too, even at long wavelengths. In a magnet one shift for all transitions is crude, and those within an ion's own shell, which colour many such crystals, are missing. If p, d or f levels of Ir form a band edge, spin–orbit coupling mixes them, which can brighten a weak or forbidden transition, though not one that parity forbids.", "HSE06 can hold up moments and open a false gap in a compound of a 4d or 5d metal that is really a metal, as many ruthenates and molybdates are.", "The remaining notes are on the crystal's structure and ground state.", "The crystal has moments on Ir, which has no U, and in our tests on such compounds the gap in r²SCAN+U was typically a third of HSE06's."]}, "run_times": {"this_property": ["HSE06 single point with band energies (18 atoms, 48 k-points, bands at 5 k-points, spin-polarised): 1.9 min on 16 vCPUs (AMD EPYC).", "r²SCAN+U single point with independent-particle optics, 2 runs (18 atoms, 256 k-points, spin-polarised): 47 s (1 k-point for the optics, 53 empty bands) and 7.9 min (80 empty bands) on 16 vCPUs (AMD EPYC).", "Together these used 2.8 vCPU-hours."]}}